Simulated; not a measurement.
{"formula": "Au2CuSi", "space_group": "Imm2", "property": "electric field gradients and quadrupole couplings", "method": {"name": "r²SCAN", "program": "dft", "known_error": "These runs use's own PAW data, which differ from the ground state's."}, "notes": ["The gradients are for atoms at rest. Vzz is the tensor's principal value of largest size. A coupling is the size of eQVzz/h, for the isotope's tabulated quadrupole moment Q (Stone, IAEA, INDC(NDS)-0833, 2021).", "Spin–orbit coupling is left out, which can move the gradients at and beside Au. In our tests it moved some heavy elements' by next to nothing, and Bi's in Bi₂Se₃ by over half."], "caution": "Some of these results are doubtful; see the notes after them.", "values": {"sites": {"Au": {"Vzz_1e21_V_per_m2": -19.0, "asymmetry": 0.21, "Vzz_axis": "along b (towards a neighbouring Au)", "isotope": "197Au", "quadrupole_coupling_size_MHz": 251, "highest_NQR_line_MHz": 126}, "Cu": {"Vzz_1e21_V_per_m2": -2.07, "asymmetry": 0.17, "isotope": "63Cu", "quadrupole_coupling_size_MHz": 11.0, "highest_NQR_line_MHz": 5.54}, "Si": {"Vzz_1e21_V_per_m2": -4.45, "asymmetry": 0.93}}}, "structure": {"cell": {"a": 3.782, "b": 7.429, "c": 4.726}, "sites": [["Au", "4d", 0, 0.3082, 0], ["Cu", "2a", 0, 0, 0.2394], ["Si", "2a", 0, 0, 0.7439]], "relaxed_in": "r²SCAN", "starting_structure": "a calculated one from the Alexandria database"}, "ground_state": {"method": "r²SCAN", "program": "dft", "energy_above_hull_meV_per_atom": 55, "magnetic_order": "none"}, "notes_on_the_results": {"notes": ["By Löwdin's projections in the DFT code, Au's d orbitals hold 9.66 electrons, and dxy + dx²−y² − (dxz + dyz)/2 − dz² is +0.04, with z along the axis of Vzz. These counts move charge from anions to cations, so they compare only between sites with like neighbours, and to about 0.03 electron. A positive imbalance makes Vzz more positive, but uneven p orbitals, which aren't counted, often outweigh it.", "The gradient at Au is less sure than the known error says. Those of linear gold(I) were 11 to 38% too small, and those of square-planar gold(III) up to 1.9 mm/s off, most of all where the measured one is near zero.", "At Cu and Si, a coarser mesh of k-points may change the gradient by up to a quarter, or by 0.04 × 10²¹ V/m² where it is small.", "Where the asymmetry is near 1, Vzz's sign and axis say little."]}, "run_times": {"this_property": ["r²SCAN single point with electric field gradients (4 atoms, 15,360 k-points): 6.0 min on 4 vCPUs (Intel Xeon).", "r²SCAN single point with electric field gradients on a coarser k-mesh as a check (4 atoms, 6,480 k-points): 56 s on 4 vCPUs (Intel Xeon).", "r²SCAN single point (4 atoms, 3,645 k-points): 59 s on 4 vCPUs (AMD EPYC).", "Together these used 32 vCPU-minutes."]}}